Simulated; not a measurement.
{"formula": "Cs3PaNp2Se6", "space_group": "C2/m", "property": "orbital make-up of the electronic states", "method": {"name": "r²SCAN+rVV10, with Löwdin's projections of the states", "program": "our DFT code", "known_error": "In our tests on 61 crystals, our DFT code and VASP agreed within 0.05 eV on a centre and 1 point on a share nine times in ten, but another choice of orbitals often changes a share by 10 to 60% of itself, and typically moves a centre by 0.1 eV, or by 0.3 for an early metal's d and 0.7 for a metal's p."}, "notes": ["Our DFT code projects the states on free atoms' orbitals, made orthogonal by Löwdin's method, and our own script averages over energy, so counts and shares are approximate.", "A shell's centre is the mean energy of the middle 80% of its filled states, over all its element's atoms, and its marks are the means around their 10% and 90% points. Its count includes its share of the bonds, so a formally empty shell has one too.", "Energies are from the Fermi level, and states are counted down to −12 eV, or −17 for Cs 5p, Pa 6d, Np 6d and Se 4p. A shell may have gaps between its marks, so its centre is a mean and needn't be a level. Weight in a distant band can pull a mark far out, and the centre too.", "In reality the 5f states of Pa and Np are much changed by spin–orbit coupling and by correlation, which are left out, so their figures are only a rough guide.", "Densities of states are of both spins, and are converged to about 5%, except beside narrow peaks and in dips. Those at the Fermi level are averaged over about 0.1 eV, so beside a steep edge they take in its tail.", "The empty d shell of Cs isn't projected on, though those of Ca, Sr and Ba are. So the other atoms' figures take in part of that weight, and can read up to about a fifth higher than they would beside one of those three.", "The rest of the states lies in shells that aren't named, such as most elements' outer s, or in no orbital, as between the atoms. Most metals' empty p shells aren't projected on, so their neighbours' counts and shares take in part of that weight.", "The d shells of Pa and Np are wide enough to take in part of the neighbours' states, so their weight in the filled states and at the Fermi level can be too high.", "These states are calculated without spin–orbit coupling, which would split Cs 5p and Se 4p.", "The remaining notes are on the crystal's structure and ground state.", "Few compounds of Pa have been made, so a missing competing phase is likelier than usual.", "A partly filled 5f shell has several states in r²SCAN, and a calculation can end in one that is up to 0.1 eV per atom above the lowest, with another gap and another ranking of the magnetic orders.", "The ground state's moments on protactinium and neptunium are the spins alone, without the orbital moments that spin–orbit coupling brings. The real moments on protactinium and neptunium, and their order, may be quite different, or they may vanish.", "r²SCAN puts the filled 5f levels of protactinium and neptunium too high and the empty ones too low, which can close a gap.", "r²SCAN+rVV10 can give a metal moments that are too large, or that the real one lacks, and can choose the wrong order."], "structure": {"cell": {"a": 7.444, "b": 12.879, "c": 8.719, "beta": 106.41}, "sites": [["Cs", "2a", 0, 0, 0], ["Cs", "4g", 0, 0.3317, 0], ["Pa", "2d", 0, 0.5, 0.5], ["Np", "4h", 0, 0.1678, 0.5], ["Se", "4i", 0.2368, 0, 0.6917], ["Se", "8j", 0.2288, 0.3364, 0.6916]], "relaxed_in": "r²SCAN+rVV10", "starting_structure": "a calculated one from the Alexandria database"}, "values": {"filled_shells": {"Cs 5p": {"electrons_per_atom": 6.0, "centre_eV": -10.5, "lower_mark_eV": -10.9, "upper_mark_eV": -10.3}, "Pa 6d": {"electrons_per_atom": 2.4, "centre_eV": null, "lower_mark_eV": null, "upper_mark_eV": -2.1}, "Pa 5f": {"electrons_per_atom": 1.8, "centre_eV": -1.39, "lower_mark_eV": -3.6, "upper_mark_eV": -0.3}, "Np 6d": {"electrons_per_atom": 2.0, "centre_eV": null, "lower_mark_eV": null, "upper_mark_eV": -1.5}, "Np 5f": {"electrons_per_atom": 4.1, "centre_eV": -1.74, "lower_mark_eV": -2.9, "upper_mark_eV": -1.4}, "Se 4p": {"electrons_per_atom": 4.7, "centre_eV": -3.87, "lower_mark_eV": -4.9, "upper_mark_eV": -3.1}}, "states_at_the_fermi_level_per_eV_per_atom": 0.46, "mean_states_per_eV_per_atom_in_ranges_from_the_fermi_level": {"−1.5 to 0 eV": 0.24, "−0.3 to 0 eV": 0.24, "0 to 0.3 eV": 0.61, "0 to 1.5 eV": 1.63}, "shares_at_the_fermi_level_percent": {"Pa 5f": 43, "Np 6d": 29, "Pa 6d": 8, "Np 5f": 6, "Se 4p": 5, "the rest": 10}, "states_at_the_fermi_level_per_eV_per_atom_of_its_element": {"Pa 6d": 0.42, "Pa 5f": 2.36, "Np 6d": 0.79, "Np 5f": 0.17, "Se 4p": 0.045}}, "ground_state": {"method": "r²SCAN+rVV10", "program": "our DFT code", "energy_above_hull_meV_per_atom": 5, "magnetic_order": "antiferromagnetic"}, "notes_on_the_results": {"notes": ["Part of Pa 6d lies far down, among the s bands, which pull its lower mark down to −13.8 eV, and can pull its centre too, which comes out at −5.15 eV, so neither is given as a value.", "Part of Np 6d lies far down, among the s bands, which pull its lower mark down to −13.4 eV, and can pull its centre too, which comes out at −4.86 eV, so neither is given as a value.", "Within 1.5 eV of the Fermi level the density of states, per eV and atom and averaged over about 0.1 eV, is highest (2.88) at +1.15 eV. It stays above half of that from +0.93 to +1.43 eV. Unaveraged, it is under 0.002, as in a gap or a very light band, from about −1.27 to −0.72 eV."]}, "run_times": {"this_property": ["Our DFT code, r²SCAN+rVV10 single point with density of states, with its SCF unconverged (24 atoms, 108 k-points, 484-point k-mesh for the density of states, spin-polarised): 3.9 min on 16 vCPUs (AMD EPYC).", "Our DFT code, r²SCAN+rVV10 single point with density of states (24 atoms, 108 k-points, 484-point k-mesh for the density of states, spin-polarised): 54 min on 32 vCPUs (Intel Xeon).", "Together these used 30 vCPU-hours."]}}